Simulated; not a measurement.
{"formula": "Rb3Nb(O2)4", "space_group": "I-42m", "property": "Seebeck coefficient against doping and temperature", "of": {"carriers": "holes"}, "method": {"name": "Boltzmann equation at a constant relaxation time, on HSE06's bands with spin–orbit coupling, as our own script fitted them to its levels and r²SCAN's", "program": "The DFT code and BoltzTraP2 26.3.1", "known_error": "In our only tests with gaps over 1 eV in r²SCAN, on three oxides and TiCoSb, whose gaps reach 2.2 eV, it fell short of all 14 measured coefficients, typically by a third."}, "notes": ["BoltzTraP2 interpolated the bands from 30 k-points that symmetry leaves distinct, and misses further points near the edges by about 1 meV.", "Each mass is that of one parabolic band with as many holes and the same conductivity or Seebeck coefficient.", "While one sign of carrier conducts, the coefficient depends on how the relaxation time changes with energy, and not on its length. The second set of values has scattering in proportion to the density of states, which in doped crystals missed measurements by more, nearly always falling short, and sometimes had the wrong sign.", "Doping only moves the Fermi level in the static crystal's bands, which is crude at 10²¹ per cm³. Phonon drag and polarons are left out, and whether the crystal can be so doped or so heated isn't calculated.", "The remaining notes are on the crystal's structure and ground state.", "In a wide-gap oxide of Ti, V, Nb, Ta, Mo or W, the gap in r²SCAN is typically 0 to 15% below the measured edge of absorption, by our tests."], "caution": "Some of these results are doubtful; see the notes after them.", "values": {"net_doping_per_cm3": [1e+18, 1e+19, 1e+20, 1e+21], "seebeck_coefficient_microvolt_per_K": {"300 K": [747, 549, 350, 153], "600 K": [799, 600, 402, 202], "900 K": [830, 632, 433, 234]}, "seebeck_coefficient_with_scattering_by_density_of_states_microvolt_per_K": {"300 K": [713, 515, 318, 125], "600 K": [775, 576, 378, 179], "900 K": [810, 612, 413, 214]}, "seebeck_coefficient_by_axis_microvolt_per_K": {"a": {"300 K": [748, 549, 351, 153], "600 K": [797, 599, 400, 200], "900 K": [827, 629, 430, 230]}, "c": {"300 K": [724, 526, 330, 156], "600 K": [854, 655, 458, 269], "900 K": [901, 702, 504, 308]}}, "conductivity_over_relaxation_time_1e18_per_ohm_m_s": {"300 K": [0.0041, 0.041, 0.41, 3.6], "600 K": [0.0023, 0.023, 0.23, 2.1], "900 K": [0.0014, 0.014, 0.14, 1.3]}, "conductivity_over_relaxation_time_by_axis_1e18_per_ohm_m_s": {"a": {"300 K": [0.006, 0.06, 0.59, 5.3], "600 K": [0.0034, 0.034, 0.33, 3.0], "900 K": [0.002, 0.02, 0.2, 1.9]}, "c": {"300 K": [0.00034, 0.0034, 0.033, 0.25], "600 K": [0.00022, 0.0022, 0.022, 0.21], "900 K": [0.00018, 0.0018, 0.018, 0.18]}}, "fermi_level_below_the_valence_band_top_eV": {"300 K": [-0.17, -0.11, -0.05, 0.02], "600 K": [-0.4, -0.28, -0.16, -0.04], "900 K": [-0.65, -0.47, -0.29, -0.11]}, "conductivity_mass_in_electron_masses": {"300 K": [6.9, 6.9, 6.9, 7.8], "600 K": [12, 12, 12, 14], "900 K": [20, 20, 20, 22]}, "seebeck_mass_in_electron_masses": {"300 K": [7.1, 7.1, 7.0, 6.3], "600 K": [5.3, 5.3, 5.3, 4.9], "900 K": [4.5, 4.5, 4.5, 4.3]}, "highest_power_factor_over_relaxation_time_1e10_W_per_m_K2_s": {"300 K": 8.9, "600 K": 8.5, "900 K": 7.1}, "doping_at_that_power_factor_per_cm3": {"300 K": 7e+20, "600 K": 1e+21, "900 K": 1e+21}, "seebeck_coefficient_at_that_power_factor_microvolt_per_K": {"300 K": 186, "600 K": 202, "900 K": 234}, "gap_of_these_bands_eV": 4.65}, "structure": {"cell": {"a": 7.1, "c": 7.961}, "sites": [["Rb", "2a", 0, 0, 0], ["Rb", "4d", 0, 0.5, 0.25], ["Nb", "2b", 0, 0, 0.5], ["O", "8i", 0.1353, 0.1353, 0.3149], ["O", "8i", 0.2045, 0.2045, 0.4795]], "relaxed_in": "r²SCAN", "starting_structure": "a calculated one from the Materials Project"}, "ground_state": {"method": "r²SCAN", "program": "dft", "energy_above_hull_meV_per_atom": 79, "magnetic_order": "none"}, "notes_on_the_results": {"notes": ["The holes are so heavy that they may hop rather than move in bands, which the calculation assumes.", "The bands are r²SCAN's, corrected by a fit to HSE06's own levels at 34 k-points. Near the edges the fit misses a point that is left out of it by about 3 meV, on average.", "The bands have a gap of 4.65 eV, against a gap of 3.33 eV in r²SCAN with spin–orbit coupling.", "Within 0.3 eV of their top, the valence bands have maxima at the zone-boundary point k = (0.5, 0.5, 0) (2 valleys), at the zone-boundary point k = (0.5, 0.5, 0.5) (one valley, in one spin–orbit branch, 0.16 eV lower), at Γ (one valley, 0.23 eV lower) and at a point near k = (0, 0, 0.56) (2 valleys, 0.26 eV lower). Here k is in the reciprocal axes of the conventional cell. Valleys with a barrier of under 15 meV between them count as one. Where the coupling parts the spins, a valley that is named for a point may lie beside it.", "The values without an axis are for grains of all orientations side by side. It can conduct under 5% as well along c as it does at best, so the coefficient there is of little use.", "The highest power factor is sought among the dopings of 10¹⁷ to 10²¹ per cm³ that give the coefficient the carriers' own sign, and leave the Fermi level within 0.5 eV of the gap. At 600 and 900 K it is still rising at one of those limits."]}, "run_times": {"this_property": ["r²SCAN+SOC single point with band energies, 3 runs (12 atoms, 75 k-points): from 12 s (bands at 6 k-points) to 22 s (bands at 43 k-points) on 16 vCPUs (Intel Xeon), summing to 49 s.", "Gaussian-process model of a hybrid's correction to the bands, 3 runs: 1 to 2 s each on 4 vCPUs (Intel Xeon), summing to 4 s.", "HSE06+SOC single point with band energies, 2 runs (12 atoms, 3×3×3 k-mesh, light settings): 88 s (bands at 10 k-points) and 3.4 min (bands at 18 k-points) on 16 vCPUs (Intel Xeon).", "BoltzTraP2, band interpolation and Boltzmann transport (12 atoms, 12 bands, 30 irreducible k-points): 6 s on 4 vCPUs (Intel Xeon).", "BoltzTraP2, band interpolation and search for valleys (12 atoms, 12 bands, 30 irreducible k-points): 3 s on 4 vCPUs (Intel Xeon).", "Together these used 92 vCPU-minutes."]}}